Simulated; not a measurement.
{"formula": "YbCoGa5", "space_group": "P4/mmm", "property": "plasma frequency and Fermi velocity", "method": {"name": "r²SCAN", "program": "The DFT code and BoltzTraP2 26.3.1", "known_error": "In our tests on 28 metals, its plasma frequencies missed the measured ones by 13% in the median and were mostly too high, most of all in the magnets Fe and FeSn, at 1.7 and 2.6 times the measured."}, "notes": ["BoltzTraP2 interpolated the bands from 168 irreducible k-points. The sums over the Fermi surface are at 300 K, without spin–orbit coupling. The plasma frequency is Drude's, unscreened. All electrons are taken to have one mean free path λ, which isn't calculated. Correlations that make electrons heavier are left out.", "The remaining notes are on the crystal's structure and ground state.", "r²SCAN binds trivalent Yb too weakly, by about 0.6 eV for each Yb atom beyond its usual error, and divalent YbCl₂ by 0.4, in our tests against measurement. It also puts Yb's filled 4f levels too high, which narrows the gap of a compound of divalent Yb or closes it."], "structure": {"cell": {"a": 4.159, "c": 6.692}, "sites": [["Yb", "1a", 0, 0, 0], ["Co", "1b", 0, 0, 0.5], ["Ga", "1c", 0.5, 0.5, 0], ["Ga", "4i", 0, 0.5, 0.308]], "relaxed_in": "r²SCAN", "starting_structure": "a measured one from the Crystallography Open Database"}, "values": {"plasma_frequency_eV": 4.27, "rms_fermi_velocity_1e5_m_per_s": 5.48, "resistivity_times_mean_free_path_1e-16_ohm_m2": 15.2, "lowest_plasma_frequency_eV": 3.36, "highest_plasma_frequency_eV": 4.66, "resistivity_times_mean_free_path_along_best_axis_1e-16_ohm_m2": 12.8, "resistivity_times_mean_free_path_along_worst_axis_1e-16_ohm_m2": 24.1}, "ground_state": {"method": "r²SCAN", "program": "dft", "energy_above_hull_meV_per_atom": 0, "magnetic_order": "none"}, "notes_on_the_results": {"notes": ["The plasma frequency is 4.66 eV in the ab plane and 3.36 along c, with a root mean square of 4.27. On their own k-mesh, these sums have 0.38 states per eV and atom at the Fermi level.", "The resistivity times λ is 12.8 × 10⁻¹⁶ Ω m² in the ab plane and 24.1 along c, with a harmonic mean of 15.2.", "The remaining notes are on the crystal's structure and ground state.", "Spin–orbit coupling takes the ground state's density of states at the Fermi level from 0.39 to 0.50 per eV per atom."]}, "run_times": {"this_property": ["r²SCAN single point with band energies, 2 runs (7 atoms, 384 k-points): 13 s (bands at 75 k-points) and 33 s (bands at 168 k-points) on 4 vCPUs (AMD EPYC).", "r²SCAN single point with band energies (7 atoms, 384 k-points, bands at 320 k-points): 14 s on 16 vCPUs (AMD EPYC).", "BoltzTraP2, band interpolation and Boltzmann transport, 2 runs (7 atoms): 8 s (7 bands, 75 irreducible k-points) and 9 s (6 bands, 168 irreducible k-points) on 4 vCPUs (AMD EPYC).", "Together these used 7.9 vCPU-minutes."]}}